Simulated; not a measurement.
{"material": "amorphous Ta₆₇Nb₂₄La₉ oxide", "family": "optical oxide films and glasses", "design": {"base": "Ta", "second": "Nb", "second_percent": 24, "third": "La", "third_percent": 9, "fourth": null, "fourth_percent": 0}, "nominal_atomic_percent": {"La": 2.64, "Nb": 7.04, "O": 70.67, "Ta": 19.65}, "method": "One cell of this glass, which learned potentials quenched from the melt and DFT then relaxed. One cell's values scatter about the glass's. Springs kept the hot anions from pairing. So fast a quench leaves more disorder than a real glass has, and the composition may really crystallise or unmix. VASP then calculated the cells in r²SCAN+rVV10 at one k-point, without spin. A cell counts as relaxed if no force is over 0.15 eV/Å. A learned potential proposes how the ions follow a strain or a field, and directions in which it slides are pinned. That can leave one cell's modulus a fifth too high. The moduli are Voigt's averages, an upper bound. Neighbours are counted within 1.32 times the cation's usual distance to its three nearest anions, and their means are over the cations. The mean bond length averages each kind of bond's median. The formation energy is from the elements' crystals and molecules, whose runs had their own cutoff and k-meshes, with no correction. The electrons' responses are plain r²SCAN's. The spectrum is of independent electrons on a finer mesh, with the empty bands raised by HSE06's shift. Tauc's line is fitted where α is 30,000 to 200,000 per cm, and no gap is given where it ends well below the cells' lowest transitions. The index is at 633 nm, from ε∞ in a finite field, with that spectrum's dispersion.", "check_against_measurements": {"summary": "Against measurements on dense films and bulk glasses of oxides and oxynitrides, this method's mean error, and its root-mean-square error in a change, were: density 1% low and 5% (45 cases); Young's modulus 18% low and 21% (29 cases); index 1% high and 3% (34 cases); dielectric constant κ 3% low and 37% (76 cases); Tauc gap 13% low and 23% (31 cases, and 1 with no value). Over amorphous materials of all sorts, they were 1% high and 2% for 50 bond lengths, and 1% high and 13% for 53 coordination numbers. No formation energy or thermal conductivity was compared.", "properties": {"density": {"bar": "met", "least_change_taken_as_resolved": "12%"}, "Young's modulus": {"bar": "missed, with an error in a change of 21% (23% among films), against a bar of 11% and 64% for predicting no change", "least_change_taken_as_resolved": "26%"}, "refractive index": {"bar": "missed, with an error in a change of 4.1% among films, against a bar of 3.5% and 19% for predicting no change", "least_change_taken_as_resolved": "7%"}, "dielectric constant κ": {"bar": "missed, with an error in a change of 37% (45% among films), against a bar of 15% and 90% for predicting no change", "least_change_taken_as_resolved": "57%"}, "Tauc gap": {"bar": "missed, with an error in a change of 23%, against a bar of 9% and 39% for predicting no change", "least_change_taken_as_resolved": "26%"}, "mean bond length": {"bar": "missed, with an error in a change of 2.7% among films, against a bar of 2% and 22% for predicting no change", "least_change_taken_as_resolved": "4%"}, "mean coordination number": {"bar": "missed, with an error in a change of 13% (15% among films), against a bar of 10% and 69% for predicting no change", "least_change_taken_as_resolved": "17%"}}}, "atoms_in_the_cell": {"La": 3, "Nb": 7, "O": 72, "Ta": 20}, "density_g_per_cm3": 6.706, "youngs_modulus_gpa": 93.42, "mean_coordination": 5.8, "mean_bond_length_angstrom": 2.027, "formation_energy_ev_per_atom": -3.074, "static_dielectric_constant": 21.522, "refractive_index": 2.117, "tauc_gap_ev": 4.572, "bulk_modulus_gpa": 71.543, "shear_modulus_gpa": 36.425, "electronic_dielectric_constant": 4.289, "hse06_gap_between_levels_at_gamma_ev": 4.409, "failures": [], "structure_from_the_learned_potential": {"cubic_cell_side_angstrom": 11.385, "positions_angstrom": {"La": [[0.579, 8.775, 0.502], [10.958, 1.255, 1.307], [8.352, 9.119, 2.115]], "Nb": [[2.307, 2.851, 3.777], [10.64, 6.138, 4.224], [11.112, 2.674, 8.642], [8.027, 3.618, 0.402], [5.84, 10.488, 10.727], [7.616, 0.604, 3.913], [9.533, 4.726, 6.662]], "O": [[6.272, 1.352, 5.394], [2.42, 6.662, 1.569], [0.466, 7.866, 7.236], [2.242, 4.671, 4.496], [6.661, 7.467, 2.914], [8.289, 8.226, 7.778], [9.307, 4.759, 11.075], [6.592, 10.215, 0.931], [3.568, 3.587, 6.474], [11.169, 2.377, 10.386], [7.244, 7.477, 10.308], [4.203, 7.49, 3.583], [4.52, 10.139, 2.903], [5.772, 7.018, 8.013], [1.935, 0.956, 0.827], [1.285, 3.372, 7.876], [7.92, 5.191, 7.412], [8.795, 0.138, 2.584], [6.684, 5.774, 5.233], [10.348, 9.548, 5.443], [7.464, 10.247, 9.715], [2.582, 0.922, 3.576], [2.014, 9.64, 4.889], [4.239, 1.602, 1.621], [10.85, 0.862, 8.194], [1.252, 10.65, 7.28], [5.069, 6.701, 0.574], [8.917, 2.159, 0.825], [5.476, 4.994, 9.727], [2.127, 0.485, 9.478], [3.462, 6.987, 9.666], [0.005, 5.192, 5.889], [0.003, 0.183, 4.095], [3.681, 0.646, 6.55], [0.296, 7.648, 4.211], [5.228, 0.938, 10.228], [9.928, 7.141, 9.589], [1.285, 9.005, 9.542], [3.182, 8.823, 7.578], [10.669, 9.378, 2.439], [0.972, 6.146, 9.282], [9.032, 4.824, 4.756], [10.168, 9.651, 8.584], [8.922, 0.762, 5.253], [6.745, 2.101, 2.936], [4.301, 2.757, 4.161], [6.917, 10.24, 3.85], [6.701, 8.272, 5.523], [3.673, 2.893, 10.383], [10.015, 2.858, 6.579], [10.268, 4.48, 8.575], [11.324, 10.923, 10.909], [5.08, 8.932, 10.083], [4.58, 9.708, 5.543], [5.564, 4.983, 2.924], [11.351, 6.543, 0.581], [10.16, 2.524, 3.477], [5.94, 3.435, 0.578], [1.08, 2.499, 5.208], [3.854, 10.772, 0.294], [11.335, 5.226, 2.799], [7.402, 2.983, 10.016], [3.341, 4.409, 1.996], [5.487, 2.565, 7.921], [1.226, 3.094, 2.275], [0.963, 4.413, 11.241], [1.702, 9.975, 2.318], [9.444, 8.976, 0.034], [2.506, 6.122, 7.082], [7.926, 4.649, 2.076], [9.474, 6.862, 6.152], [9.101, 6.95, 3.36]], "Ta": [[7.131, 6.942, 6.777], [3.176, 11.174, 2.165], [2.867, 10.234, 6.426], [5.436, 8.899, 4.169], [0.311, 9.672, 3.979], [8.599, 8.681, 9.791], [4.243, 6.24, 2.158], [10.183, 8.504, 6.972], [2.066, 7.468, 8.477], [5.54, 3.11, 9.756], [0.445, 10.795, 9.099], [1.371, 5.009, 1.494], [10.826, 5.701, 10.327], [10.587, 1.716, 4.968], [7.464, 5.819, 3.513], [3.22, 1.108, 10.834], [5.247, 3.005, 2.334], [1.948, 4.516, 6.404], [5.341, 6.943, 9.971], [4.787, 2.084, 6.2]]}}, "structure_relaxed_by_dft": {"cubic_cell_side_angstrom": 11.307, "positions_angstrom": {"La": [[0.666, 8.688, 0.482], [10.853, 1.127, 1.378], [8.313, 9.014, 2.096]], "Nb": [[2.292, 2.857, 3.724], [10.58, 6.058, 4.211], [11.06, 2.633, 8.574], [7.984, 3.613, 0.397], [5.803, 10.453, 10.659], [7.625, 0.583, 3.908], [9.417, 4.693, 6.65]], "O": [[6.297, 1.392, 5.323], [2.366, 6.62, 1.537], [0.467, 7.832, 7.177], [2.202, 4.667, 4.432], [6.566, 7.398, 2.902], [8.173, 8.204, 7.702], [9.165, 4.848, 11.005], [6.556, 10.159, 0.938], [3.587, 3.616, 6.393], [11.103, 2.237, 10.295], [7.185, 7.441, 10.232], [4.106, 7.454, 3.609], [4.518, 10.073, 2.867], [5.637, 7.003, 7.949], [1.902, 0.93, 0.829], [1.316, 3.377, 7.839], [7.829, 5.167, 7.451], [8.794, 0.096, 2.561], [6.554, 5.655, 5.252], [10.267, 9.446, 5.372], [7.42, 10.225, 9.637], [2.575, 0.914, 3.58], [2.05, 9.515, 4.86], [4.192, 1.618, 1.588], [10.797, 0.851, 8.008], [1.26, 10.572, 7.206], [5.02, 6.667, 0.589], [8.933, 2.191, 0.832], [5.474, 4.987, 9.651], [2.088, 0.532, 9.391], [3.395, 6.954, 9.664], [11.302, 5.131, 5.882], [0.05, 0.158, 4.092], [3.681, 0.695, 6.517], [0.328, 7.545, 4.166], [5.189, 0.985, 10.154], [9.851, 7.114, 9.382], [1.286, 8.971, 9.449], [3.226, 8.809, 7.564], [10.623, 9.285, 2.401], [0.965, 6.108, 9.165], [8.916, 4.74, 4.764], [10.077, 9.621, 8.514], [8.898, 0.644, 5.292], [6.731, 2.039, 2.864], [4.297, 2.741, 4.111], [6.9, 10.167, 3.835], [6.682, 8.173, 5.446], [3.631, 2.935, 10.301], [9.92, 2.836, 6.581], [10.189, 4.418, 8.564], [11.253, 10.808, 10.842], [5.04, 8.904, 10.013], [4.63, 9.7, 5.534], [5.481, 4.94, 2.941], [11.255, 6.486, 0.547], [10.027, 2.463, 3.567], [5.896, 3.444, 0.547], [1.088, 2.508, 5.191], [3.823, 10.714, 0.271], [11.198, 5.148, 2.75], [7.39, 2.933, 9.953], [3.274, 4.374, 1.988], [5.499, 2.596, 7.849], [1.177, 3.048, 2.238], [0.885, 4.346, 11.095], [1.713, 9.895, 2.319], [9.403, 8.874, 0.021], [2.542, 6.129, 6.981], [7.826, 4.579, 2.12], [9.397, 6.776, 6.136], [9.017, 6.879, 3.398]], "Ta": [[7.026, 6.881, 6.76], [3.165, 11.121, 2.146], [2.899, 10.191, 6.375], [5.402, 8.837, 4.131], [0.351, 9.575, 3.948], [8.536, 8.656, 9.702], [4.177, 6.214, 2.178], [10.084, 8.438, 6.926], [2.08, 7.438, 8.38], [5.52, 3.106, 9.693], [0.438, 10.737, 9.017], [1.308, 4.96, 1.428], [10.728, 5.679, 10.182], [10.537, 1.652, 5.039], [7.379, 5.75, 3.547], [3.183, 1.154, 10.755], [5.249, 2.99, 2.316], [1.945, 4.502, 6.36], [5.286, 6.918, 9.931], [4.801, 2.113, 6.136]]}}, "run_times": ["melt and quench on the learned potential PET-MAD-S 1.6 (with VASP's single points, to correct its pressure), 6 runs (96 to 102 atoms): 7,634 to 10,477 s each on 4 vCPUs (AMD EPYC).", "r²SCAN+rVV10 relaxation in VASP, 6 runs (96 to 102 atoms): 1,153 to 2,559 s each on 16 vCPUs (AMD EPYC, Intel Xeon).", "r²SCAN response to a field in VASP, 4 runs (96 to 102 atoms): 2,369 to 3,581 s each on 16 vCPUs (AMD EPYC, Intel Xeon).", "r²SCAN+rVV10 force constants in VASP, 4 runs (96 to 102 atoms): 687 to 1,229 s each on 16 vCPUs (AMD EPYC, Intel Xeon).", "r²SCAN+rVV10 elastic constants in VASP, 6 runs (96 to 102 atoms): 1,086 to 2,505 s each on 16 vCPUs (AMD EPYC, Intel Xeon).", "HSE06 levels in VASP, 4 runs (96 to 102 atoms): 272 to 457 s each on 16 vCPUs (AMD EPYC, Intel Xeon).", "r²SCAN optical spectrum in VASP, 4 runs (96 to 102 atoms): 619 to 1,453 s each on 16 vCPUs (AMD EPYC, Intel Xeon).", "r²SCAN response to a field in VASP (again, by damped steps, as the Born charges had missed their sum rule) (96 atoms): 3,916 s on 16 vCPUs (Intel Xeon)."]}